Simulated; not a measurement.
{"formula": "La5PdSe8", "space_group": "I-4", "property": "band gap", "method": {"name": "HSE06, without phonons or spin–orbit coupling", "program": "dft", "known_error": "In our one test on a magnet of a 4d or 5d metal HSE06's gap was about 2 eV wider than the measured one, and in 44 magnetic insulators of 3d metals it missed by 0.7 eV on average."}, "notes": ["Whether the gap is direct is judged in the zone of the magnetic cell, which is twice as large as the crystal's primitive cell and folds its bands.", "The remaining notes are on the crystal's structure and ground state.", "r²SCAN+rVV10 can choose the wrong magnetic order, or give one to a crystal that really has none."], "values": {"band_gap_eV": 1.48, "gap_type": "indirect", "least_direct_gap_eV": 1.68, "sizes_of_the_largest_moments_within_atomic_spheres_μB": {"Pd": 0.64}}, "structure": {"cell": {"a": 8.901, "c": 9.193}, "sites": [["La", "2a", 0, 0, 0], ["La", "8g", 0.1308, 0.2517, 0.614], ["Pd", "2c", 0, 0.5, 0.25], ["Se", "8g", 0.0602, 0.1955, 0.289], ["Se", "8g", 0.0815, 0.3174, 0.9288]], "relaxed_in": "r²SCAN+rVV10", "starting_structure": "a calculated one from the Alexandria database"}, "ground_state": {"method": "r²SCAN+rVV10", "program": "dft", "energy_above_hull_meV_per_atom": 88, "band_gap_eV": 0.73, "magnetic_order": "antiferromagnetic"}, "run_times": {"this_property": ["HSE06 single point with band energies (28 atoms, 16 k-points, bands at 6 k-points, spin-polarised): 4.2 min on 32 vCPUs (Intel Xeon)."]}}